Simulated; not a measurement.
{"formula": "ScInS3", "space_group": "Cmc2_1", "property": "point defect", "of": {"defect": "In vacancy"}, "method": {"name": "r²SCAN+rVV10 supercell at one k-point, searched from several starting structures in PBEsol, corrected for its size, and set against HSE06's band edges", "program": "VASP 6.6.1, with our DFT code for the band edges and the permittivity, and pydefect 0.10.1 for the correction"}, "notes": ["Charges from +3 to −3 were calculated, in a supercell of 50 atoms whose images lie 10.0 Å apart. There, at one mean-value k-point, away from Γ, VASP relaxed 51 defect structures with PBEsol, and then, with r²SCAN+rVV10, the best at each charge that the defect held. A relaxation stops, often at its first step in the second functional, once it is predicted to gain under 4 meV more in the first or 8 meV in the second, and that gain is counted. One that runs out of steps may have up to 50 meV left. The size correction (after Kumagai and Oba) uses a static permittivity of 7.9 to 15.0 by axis.", "The remaining notes are on the crystal's structure and ground state.", "The gap in r²SCAN+rVV10 is typically 20 to 30% too narrow, by our tests."], "caution": "Some of these results are doubtful; see the notes after them.", "structure": {"cell": {"a": 3.87, "b": 19.009, "c": 6.332}, "sites": [["Sc", "4a", 0, 0.1698, 0], ["In", "4a", 0, 0.3897, 0.0615], ["S", "4a", 0, 0.0602, 0.7466], ["S", "4a", 0, 0.2738, 0.2669], ["S", "4a", 0, 0.3924, 0.682]], "relaxed_in": "r²SCAN+rVV10", "starting_structure": "a calculated one from the Alexandria database"}, "values": {"host_band_gap_eV": 2.67, "stable_charges": [3, 2, 1, -1, -3], "transition_levels": [{"charges": "+3/+2", "above_valence_band_eV": 0.1, "below_conduction_band_eV": 2.58}, {"charges": "+2/+1", "above_valence_band_eV": 0.2, "below_conduction_band_eV": 2.47}, {"charges": "+1/-1", "above_valence_band_eV": 1.04, "below_conduction_band_eV": 1.63}, {"charges": "-1/-3", "above_valence_band_eV": 1.45, "below_conduction_band_eV": 1.23}], "formation_energy_with_fermi_level_at_valence_band_top_eV": {"+3": 0.87, "+2": 0.97, "+1": 1.17, "0": 2.78, "-1": 3.26, "-2": 4.9, "-3": 6.15}, "formation_energy_with_fermi_level_in_mid_gap_eV": 1.92, "growth_for_these_energies": {"favours_the_defect": "most", "chemical_potentials_from_elements_at_0_K_eV": {"In": -1.93}, "in_equilibrium_with": ["the phases into which the crystal would decompose, in its place", "elemental S", "solid In₂S₃ from the Materials Project"]}, "opposite_growth": {"chemical_potentials_from_elements_at_0_K_eV": {"In": -0.38}, "in_equilibrium_with": ["the phases into which the crystal would decompose, in its place", "solid In₂S₃ from the Materials Project", "solid InS from the Materials Project"], "adds_to_formation_energy_eV": 1.56}, "unpaired_electrons": {"+3": 0, "+2": 1, "+1": 0, "-1": 0, "-3": 0}}, "ground_state": {"method": "r²SCAN+rVV10", "program": "our DFT code", "energy_above_hull_meV_per_atom": 52, "magnetic_order": "none"}, "notes_on_the_results": {"notes": ["Aligned by the mean electrostatic potential, HSE06's valence-band top lies 0.35 eV below r²SCAN+rVV10's, and its conduction-band bottom 0.33 eV above r²SCAN+rVV10's, whose gap is 2.00 eV with the supercell's settings. Unless it is said below, a deep level stays put while those edges move, so its depth changes by that edge's shift.", "The level (+1/−1) takes more than one electron at once (negative U), and there the charge 0 lies 0.56 eV higher. The level (−1/−3) takes more than one electron at once (negative U), and there the charge −2 lies 0.20 eV higher.", "At a charge of −3, its 4 nearest S (at first 2.40 to 2.56 Å away) move by up to 0.6 Å outwards and 0.3 Å inwards. At a charge of −1, one S atom nearby moves 1.3 Å towards the site, and then has 1 S at 2.09 Å. At a charge of +1, one S atom nearby moves 3.0 Å, into the empty site, and then has 2 S at 2.06 to 2.10 Å. At a charge of +2, with one unpaired electron and 63% of the atoms' spin on two S, one S atom nearby moves 2.8 Å, into the empty site, and then has 2 S at 2.00 to 2.05 Å. At a charge of +3, one S atom nearby moves 2.5 Å, into the empty site, and then has 3 S at 1.99 to 2.19 Å.", "These energies put the crystal 52 meV per atom above its competing phases of other formulas, so it is taken as level with them, which narrows the chemical potentials' range or fixes them.", "The following capture's numbers are only for information, and aren't settled, since its level may in truth be shallow. At a charge of −2 the defect can capture an electron from the conduction-band bottom, which frees 1.43 eV. The atoms then move, by 6.1 amu^½ Å in mass-weighted distance, and give 0.37 eV to phonons, so the emission peaks at 1.06 eV. Of that relaxation, 0.17 eV is the correction for the cell's size, mostly for the ions' polarisation beyond it. The motion and its forces are only those within the cell. By the forces that set off that motion, the phonons' mean energy is 40 meV, and so the Huang–Rhys factor is 9.2. That makes the band 0.28 eV wide at half its height in the cold, and 0.35 eV at 300 K. The two states' parabolas cross 0.77 eV up, which is the classical barrier to capture without light. Any error in HSE06's gap passes into these energies. This capture is at the level (−2/−3), 1.25 eV above the valence-band top and 1.43 eV below the conduction-band bottom. That isn't among the levels above, since the state at a charge of −2 misses being stable by 0.20 eV where it comes nearest. In that state, with one unpaired electron and 57% of the atoms' spin on one S, its 4 nearest S (at first 2.40 to 2.56 Å away) move by up to 0.4 Å outwards and 0.2 Å inwards.", "At a charge of −1 or above, the vacancy's holes can bond the anions around it in many ways. So further starting structures brought those anions together, or moved one towards the empty site. The most promising new structures, if any, were also relaxed in r²SCAN+rVV10, and count where it finds them clearly lower. A still lower one isn't ruled out. That near the valence-band top, and at so high a charge, (+3/+2) and (+2/+1) may not lie in the gap at all, given the error of the correction for the cell's size.", "With the Fermi level less than 0.62 eV below the conduction-band bottom its energy is below zero, so it would form until it had pushed the Fermi level back. No growth is in equilibrium with so unstable a crystal. Its own atoms' chemical potentials are on average 0.05 eV higher than those that are used, and one element's may be many times that, which would shift the formation energies, but not the levels.", "The size correction reaches 2.1 eV, so the energy at a charge of −3 is less sure. The level (+3/+2) lies inside r²SCAN's own valence band, and would leave the gap if it moved with that edge to HSE06's. The level (+2/+1) lies inside r²SCAN's own valence band, and would leave the gap if it moved with that edge to HSE06's. The charge +2 is stable by only 0.05 eV, which is within this method's error, so it may not be stable at all. At a charge of +3 it has in effect become S on In's site beside a vacancy of S. No barrier to that change was calculated, so a plain vacancy may persist, with other levels. Only the nearest neighbours are listed, so longer bonds may be left out. HSE06 often makes so wide a gap too narrow, by a few tenths of an eV or, in the widest, by over 2 eV, so levels may lie further from one edge or both than is given, and one just inside the true gap may be missed. The edges' error also passes into the formation energies of charged states, and of those with a shallow or localised carrier."], "on_the_method": {"known_error": "This sort of defect wasn't checked systematically, but donors' levels deeper than 0.1 eV were 0.4 eV from measured ones on average, and anion vacancies' 0.6 eV; formation energies were 0.5 eV off for Schottky and Frenkel pairs, nearly all in halides, and a like calculation of neutral oxygen vacancies was 0.8 eV off."}}, "run_times": {"this_property": ["Our DFT code, r²SCAN single point, 2 runs (10 atoms): 6 s (36 k-points) and 12 s (200 k-points) on 4 vCPUs (AMD EPYC).", "Our DFT code, r²SCAN single point with band energies, 2 runs (10 atoms, 36 k-points): 6 s (bands at 14 k-points) and 23 s (bands at 62 k-points) on 4 vCPUs (AMD EPYC).", "Our DFT code, HSE06 single point with band energies (10 atoms, 36 k-points, bands at 1 k-point): 43 s on 16 vCPUs (AMD EPYC).", "Our DFT code, r²SCAN single point with band energies (10 atoms, 135 k-points, bands at 4 k-points): 14 s on 4 vCPUs (AMD EPYC).", "Our DFT code, r²SCAN DFPT Γ-point phonons, permittivity and Born charges with their ground state (10 atoms, 60 k-points, further k-points of its own for the field's response): 54 s on 16 vCPUs (AMD EPYC).", "pydefect, finite-size charge corrections, 56 runs: 2 to 4 s each on 4 vCPUs (AMD EPYC), summing to 2.7 min.", "Its runs, timed or not, include those on the perfect crystal, and any on an element, but not those behind its hull of competing phases."]}}